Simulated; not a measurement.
{"material": "amorphous Ta₇₈Ti₁₇Si₅ oxide", "nominal_atomic_percent": {"O": 70.5, "Si": 1.47, "Ta": 23.01, "Ti": 5.01}, "how_its_cells_were_made": "The learned potential PET-MAD-S 1.6 cooled 6 melts of about 100 atoms (starting temperature 4000 to 4400 K) at 89 to 97 K/ps, with its pressure corrected to DFT's, to 45% of their starting temperature, and then to 300 K in a few ps. VASP, in r²SCAN+rVV10 without spin, then relaxed each glass's atoms and volume at 0 K. Springs kept the hot anions from pairing. So fast a quench leaves more disorder than a real glass has, and the composition may really crystallise or unmix.", "cell": "Number 4 of 6. One cell's values scatter about the glass's.", "atoms_in_the_cell": {"O": 69, "Si": 2, "Ta": 22, "Ti": 5}, "structure": {"method": "A learned potential's quench, last relaxed in r²SCAN+rVV10 by our DFT code.", "cubic_cell_side_angstrom": 10.932, "positions_angstrom": {"O": [[3.64, 5.9, 7.65], [0.94, 0.42, 1.72], [5.09, 4.9, 5.43], [8.03, 8.37, 5.74], [7.51, 5.8, 6.65], [8.22, 0.64, 2.21], [9.98, 5.11, 7.42], [1.14, 5.39, 2.92], [0.84, 1.55, 9.85], [9.24, 2.96, 2.78], [2.63, 7.7, 6.08], [10.76, 7.6, 4.52], [7.96, 10.31, 10.65], [8.69, 5.62, 1.71], [7.75, 0.46, 7.33], [7.25, 3.26, 1.04], [1.63, 9.34, 7.89], [5.39, 7.55, 6.24], [5.78, 3.77, 8.23], [5.61, 1.99, 6.19], [2.64, 3.24, 1.31], [0.45, 5.91, 0.09], [9.94, 9.84, 8.93], [2.79, 4.97, 10.23], [6.3, 6.49, 2.42], [5.25, 10.03, 10.1], [4.77, 3.23, 10.59], [1.17, 9.86, 10.55], [4.38, 10.5, 5.95], [3.39, 6.02, 1.55], [7.45, 7.66, 0.36], [1.72, 5.62, 5.33], [4.94, 3.86, 2.85], [9.34, 7.12, 9.06], [10.74, 1.13, 7.63], [1.05, 6.69, 8.56], [1.49, 8.02, 2.14], [8.45, 10.86, 4.62], [0.6, 3.94, 9.05], [8.37, 7.97, 2.98], [8.24, 3.06, 7.5], [9.44, 2.07, 5.36], [4.66, 9.0, 3.29], [0.25, 3.5, 0.97], [6.72, 1.58, 9.7], [3.92, 8.17, 9.02], [2.2, 0.65, 5.36], [4.8, 1.11, 8.28], [2.02, 9.13, 4.23], [9.11, 4.61, 10.18], [10.32, 9.77, 2.93], [2.3, 0.87, 7.94], [6.31, 1.8, 3.52], [3.58, 6.75, 4.01], [9.26, 2.04, 0.11], [4.72, 8.17, 0.8], [3.09, 1.0, 10.92], [10.25, 9.82, 5.95], [9.87, 4.78, 4.75], [1.34, 2.66, 3.62], [0.94, 3.25, 6.21], [10.0, 8.55, 0.49], [7.02, 8.31, 8.76], [5.71, 1.14, 1.01], [3.32, 0.75, 3.15], [7.41, 3.56, 4.86], [5.33, 6.11, 9.76], [3.09, 3.28, 8.05], [3.62, 2.58, 5.04]], "Si": [[2.5, 1.73, 4.19], [7.79, 6.97, 1.85]], "Ta": [[4.79, 0.83, 10.2], [10.49, 5.57, 9.27], [8.79, 8.67, 9.97], [9.37, 0.48, 6.42], [8.2, 1.76, 3.79], [5.5, 3.26, 4.59], [1.45, 1.86, 0.68], [4.25, 4.58, 9.09], [6.64, 2.1, 7.86], [1.85, 5.02, 1.02], [8.7, 4.43, 6.26], [9.21, 3.87, 1.01], [0.49, 9.39, 1.45], [4.58, 7.2, 2.41], [3.53, 10.11, 4.27], [2.46, 7.63, 7.93], [0.72, 4.3, 4.52], [0.76, 10.63, 8.88], [9.37, 8.96, 4.37], [1.29, 2.65, 7.94], [7.76, 1.05, 0.46], [5.49, 7.98, 10.04]], "Ti": [[4.09, 6.35, 5.83], [7.06, 7.55, 6.92], [1.55, 7.26, 4.14], [3.76, 1.13, 6.65], [5.49, 3.0, 1.32]]}}, "density": {"method": "The volume that VASP's r²SCAN+rVV10 gave after the learned potential's quench.", "known_error": "It was 4% from the measured density (root mean square) in 45 oxide glasses and dense films.", "g_per_cm3": 6.84}, "thermal_conductivity": {"method": "Calculated by the harmonic theory of Allen and Feldman, in r²SCAN+rVV10 without spin, by our plane-wave PAW DFT code. That relaxed the cell's atoms again at its volume, to 0.003 eV/Å, and found its force constants by perturbation theory, at 500 eV and Γ. They were interpolated to 4×4×4 wavevectors, with the long-ranged forces of the Born charges. A mode's diffusivity sums its couplings to the others by the heat flux, and we gave that sum's delta function a Gaussian's standard deviation of 1.2 meV, which is four spacings of the lower half of the modes. The modes have Bose–Einstein statistics, and the structure is frozen at every temperature. Anharmonicity, the long free paths of sound waves, any electrons' heat and a film's interfaces are left out.", "known_error": "It usually reads low, and it failed its check on films. For about 55 bulk oxide glasses at room temperature, it gave a median 0.8 of the measured value, and 0.65 to 1.1 for eight in ten. About a quarter of those were measured as diffusivities, which we multiplied by our own heat capacities. For 19 oxide and nitride films the median was 0.8 too, but that range was 0.5 to 1.6, and it predicted the changes between one laboratory's films no better than assuming none. In–Zn and In–Ga–Zn oxides read 0.45 to 0.75, and no oxide of Hf or Zr could be checked. Other temperatures are nearly unchecked, and the cold values can be much lower still, as Si₃N₄'s was at 100 K.", "cautions": ["Some of these results are doubtful; see the notes after them."], "at_300_k_w_per_m_k": 0.747, "along_x_y_and_z_at_300_k_w_per_m_k": [0.732, 0.75, 0.76], "by_temperature_w_per_m_k": {"100 K": 0.397, "150 K": 0.528, "200 K": 0.623, "250 K": 0.694, "300 K": 0.747, "400 K": 0.819, "500 K": 0.862, "600 K": 0.889}, "notes_on_the_results": {"cautions": ["In this cell, some interpolated modes away from Γ are imaginary, and are left out."]}}, "dielectric_response": {"method": "Perturbation theory in r²SCAN+rVV10 by our DFT code, on a shifted 2×2×2 mesh, with the ions' part from the harmonic modes at Γ. One soft mode can dominate that part in a cell.", "known_error": "These weren't themselves checked against measurements. In 356 oxide cells both constants were a median 2% above those of a method in VASP, whose static constant erred by about 25% against measured oxides. That one was 1.6 to 1.8 times too high for five of nine films with much La or Zr, and only 0.4 to 0.6 of the four highest measured constants, those of Nb₂O₅, SrTa₂O₆, LaLuO₃ and a bismuth borate.", "electronic_dielectric_constant": 4.46, "static_dielectric_constant": 23.4, "mean_born_charges_e": {"O": -2.54, "Si": 3.79, "Ta": 6.46, "Ti": 5.11}}, "run_times": ["r²SCAN+rVV10 relaxation, perturbation theory with a field and Allen–Feldman sums in our DFT code (98 atoms): 497 s on 16 vCPUs (AMD EPYC)."]}